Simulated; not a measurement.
{"formula": "Ca3Pt4Ga4", "space_group": "I-43m", "property": "Bader charges", "method": {"name": "r²SCAN, with Bader's analysis of the density", "program": "our DFT code", "known_error": "In our tests on over 100 crystals, our DFT code's and VASP's mean charges of an element differed by 0.01 e in the median, and by about 0.3 e at most, in perchlorates, where our DFT code's match a calculation with all the electrons."}, "notes": ["A Bader charge is not an oxidation state: in a salt it's usually smaller, and in an alloy it also counts how the atoms share the space.", "Our own script averages the atoms' charges, and gives any maximum of the density on a bond between two like atoms of a non-metal or metalloid to those atoms.", "Electrons between the atoms, as in an electride, count as an atom's unless the density has a maximum there.", "The values leave out spin–orbit coupling."], "values": {"mean_charges_e": {"Ca": 1.44, "Pt": -1.37, "Ga": 0.29}, "mean_basin_volumes_Å3": {"Ca": 15.1, "Pt": 27.6, "Ga": 18.2}}, "structure": {"cell": {"a": 7.699}, "sites": [["Ca", "6b", 0, 0.5, 0.5], ["Pt", "8c", 0.1367, 0.1367, 0.1367], ["Ga", "8c", 0.3141, 0.3141, 0.3141]], "relaxed_in": "r²SCAN", "starting_structure": "a calculated one from the Alexandria database"}, "ground_state": {"method": "r²SCAN", "program": "our DFT code", "energy_above_hull_meV_per_atom": 50, "magnetic_order": "none"}, "run_times": {"this_property": ["Our DFT code, r²SCAN single point with Bader charges (11 atoms, 8×8×8 k-mesh): 34 s on 4 vCPUs (AMD EPYC)."]}}